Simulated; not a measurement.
{"property": "hyperfine couplings of a paramagnetic defect, as ESR and ENDOR would see them", "host": "wurtzite GaN", "formula": "GaN", "defect": "Al on a site of Ga next to an interstitial N", "symbol": "Al_Ga–N_i", "charge": 1, "spin_S": "1", "method": "Every coupling is calculated by DFT, and not measured, in the plane-wave PAW program VASP 6.6.1 (a patched build), with the tensors as in Szász, Hornos, Marsman and Gali (Phys. Rev. B 88, 075202). Each is under its method's name: the screened hybrid HSE06; DD-PBE0, an unscreened hybrid with a share of 1/ε∞ = 0.184 of exact exchange (with ε∞ from r²SCAN in our DFT code); the meta-GGA r²SCAN; or the GGA PBEsol. With less exact exchange a trapped carrier tends to spread further. The cell has 156 sites, on r²SCAN's lattice from our DFT code, with the Γ point alone, a cutoff of 405 eV and the PAW files Al_GW, Ga_d_GW and N. The starting structure and the spin came from an earlier search over sites, shapes and spins, in r²SCAN and HSE06 in our DFT code. HSE06 relaxed it at that spin, aiming at forces under 0.05 eV/Å. Each method was then made self-consistent at that one structure and spin, from HSE06's orbitals. To show the one k-point's error, which is probably smaller in the hybrids, PBEsol was also run on a 2×2×2 Monkhorst–Pack mesh. The contact term includes VASP's perturbative term for the core's polarisation at N, which VASP finds with a GGA's potential in every method. It leaves out the frozen core's polarisation at Al and Ga. The calculation is scalar-relativistic, with no spin–orbit coupling, and so has no g shift and no orbital term. It has no vibrations either. Nuclear spins, moments and abundances are from EasySpin's table, after Stone (IAEA INDC(NDS)-0658 and 0650).", "lab_check": "For nuclei other than transition-metal guests' own, the method passed its check against 73 measured couplings of 45 centres: HSE06's median error in a coupling's size was 7%, with 65 within 30%. DD-PBE0's was 7%, r²SCAN's 10% and PBEsol's 19%. HSE06's median error in 16 measured quadrupole couplings' sizes was 8%, and 58 of 71 centres had the point group of their source's model. Signs weren't checked, and many of the measured values were read from abstracts or from others' tables. Another 8 measured centres have no finished calculation.", "known_error": "In tests in HSE06 on a few centres, the largest coupling of the atom with the most spin changed by up to 7% in a cell twice as large (5 centres, in SiC, AlN, Si₃N₄ and HfO₂), by up to 3% with a higher cutoff and finer grids (9 centres), and by under 1% when relaxed further (10). In the first two of those tests, weaker couplings changed by up to 11% and 6%. All of those were at the Γ point. For five more centres in smaller cells of InGaZnO₄, In₂O₃ and ZnO, three of them at a mean-value point, the higher cutoff and finer grids changed none by over 4%. In narrower gaps the spin reaches further, and the errors are larger: for Se⁺ in Si, in PBEsol, 512 sites on a mesh changed the nearest Si's coupling by about 20%, and a weaker one by over a factor of two. Each PAW file was tested on a few small radicals or free ions, against all-electron X2C in PySCF in the same functional, with the coupling's operator by our own code. Each isotope below has VASP's error in a for the worst test with s-like spin, and for the worst with pure p or d spin, whose a comes from polarisation alone, where there was such a test. Those errors are percentages of the all-electron HSE06 value, and a positive one lies on the side away from zero. With p or d spin, much of r²SCAN's and PBEsol's difference from HSE06 in a is this error in the core's treatment, so b and the atoms' spins compare the functionals more fairly. The field gradients weren't tested in that way. Quadrupole couplings of B, Zn, Ga, Ge and In may be somewhat off. Searching 61 defects again, with three times the random moves, found a lower state at 7 of their 183 stable charges (4%).", "definitions": "Couplings are for H = S·A·I, with the state's whole spin S, and include the sign of the isotope's magnetic moment. The isotropic part a is the contact term. The axial part b is half of the dipolar principal value of largest size, so an axial tensor has a + 2b along its axis and a − b across it. At g = 2, 28.0 MHz splits a line by 1 mT. Vzz is the electric field gradient's principal value of largest size, and η is |Vxx − Vyy|/|Vzz|. In the methods other than HSE06, b and Vzz are from the principal values whose axes lie nearest to HSE06's. An atom's spin is the net spin, in electrons, of all the space that is nearer to it than to any other atom, so a vacancy's is shared among its neighbours. The parts by angular momentum are those within its PAW sphere, which misses much of a diffuse orbital and can take in some of a neighbour's. Places are in Å from the defect's middle. They and the axes are in the Cartesian frame of the primitive cell below. A small v is a vacancy.", "notes": ["The quadrupole coupling of Al may be somewhat too small, through its PAW file."], "structure_in_HSE06": {"in_words": "One Al lies 0.35 Å from a 4-fold site of Ga, with 4 N at 1.85 to 1.90 Å. One N lies 0.65 Å from a 4-fold site of N, with 1 N at 1.26 Å, 1 Al at 1.90 Å and 1 Ga at 1.98 Å. Those two atoms are 1.90 Å apart. Of the host's other atoms, these have drawn apart: Ga–N from 1.95 to 2.68 Å.", "atoms_as_element_x_y_z_spin": ["Al 0.06 -0.03 -1.49 0.04", "N 0.41 -0.24 0.37 0.81", "N -0.47 0.27 1.12 0.82", "N 1.63 -0.94 -1.89 0.01", "N -0.01 1.80 -1.80 0.01", "N -1.57 -0.89 -1.81 0.01", "Ga 1.84 -1.06 1.46 0.03", "Ga -0.07 2.14 1.57 0.03", "Ga -1.89 -1.01 1.57 0.03"]}, "spin_on_all_atoms_by_element": {"HSE06": {"Al": 0.04, "Ga": 0.11, "N": 1.85}, "DD-PBE0": {"Al": 0.04, "Ga": 0.12, "N": 1.84}, "r²SCAN": {"Al": 0.04, "Ga": 0.12, "N": 1.84}, "PBEsol": {"Al": 0.04, "Ga": 0.15, "N": 1.8}, "PBEsol on the mesh": {"Al": 0.04, "Ga": 0.16, "N": 1.8}}, "isotopes": {"¹⁴N": {"I": "1", "γ/2π_MHz/T": 3.078, "Q_barn": 0.02044, "natural_abundance_percent": 99.632, "tests_on_radicals": {"with s-like spin": {"all_electron_a_in_HSE06_MHz": 127, "VASP's_error_percent": {"HSE06": 2, "r²SCAN": 13, "PBEsol": 5}}, "with pure p spin": {"all_electron_a_in_HSE06_MHz": 26.2, "VASP's_error_percent": {"HSE06": 6, "r²SCAN": 67, "PBEsol": 22}}, "VASP's_error_in_b_in_HSE06_percent": 3}}, "²⁷Al": {"I": "5/2", "γ/2π_MHz/T": 11.103, "Q_barn": 0.1466, "natural_abundance_percent": 100.0, "tests_on_radicals": {"with s-like spin": {"all_electron_a_in_HSE06_MHz": 640, "VASP's_error_percent": {"HSE06": -1, "r²SCAN": -5, "PBEsol": 0}}, "with pure p spin": {"all_electron_a_in_HSE06_MHz": -118, "VASP's_error_percent": {"HSE06": 4, "r²SCAN": 11, "PBEsol": -4}}, "VASP's_error_in_b_in_HSE06_percent": 0}}, "⁶⁹Ga": {"I": "3/2", "γ/2π_MHz/T": 10.248, "Q_barn": 0.171, "natural_abundance_percent": 60.108, "tests_on_radicals": {"with s-like spin": {"all_electron_a_in_HSE06_MHz": 1783, "VASP's_error_percent": {"HSE06": -1, "r²SCAN": -3, "PBEsol": 0}}, "with pure p spin": {"all_electron_a_in_HSE06_MHz": -310, "VASP's_error_percent": {"HSE06": 22, "r²SCAN": 31, "PBEsol": 5}}, "VASP's_error_in_b_in_HSE06_percent": -2}}}, "about_the_shells": "No symmetry was imposed on the runs. The approximate point group has those of the crystal's operations that keep the nearby atoms within 0.07 Å (0.2 Å in a flexible network, if its bonds match), and the main spins and their couplings within 15%, in HSE06 or on a mesh if one was run. Spins and tensors are averaged over it, since the supercell and its k-point often have less symmetry than the defect. Where they split like nuclei by more than that, the group found is too low. A shell is the nuclei of one element that lie about as far from the defect's middle and whose principal values match within about 5% of the largest, by symmetry or by chance. Its values are their mean, and its place, neighbours and axis are those of one of them. Only the defect's own atoms, those with the most spin and the most strongly coupled are given, and none that lies nearly as close to the defect's image in the next cell. The values are for one frozen structure, whose spin can be gathered on fewer atoms than ESR finds. A real centre that hops or tunnels between like distortions shows their average, and one on another of the host's sites may differ.", "approximate_point_group": "Cs", "shells": [{"nucleus": "¹⁴N", "count": 1, "role": "the defect's own and the one with the most spin in HSE06", "place_Å": "-0.47 0.27 1.12", "neighbours": "1 N at 1.26 Å and 2 Ga at 1.96 Å", "spin_on_each_atom": {"HSE06": 0.816, "DD-PBE0": 0.804, "r²SCAN": 0.8, "PBEsol": 0.753, "PBEsol on the mesh": 0.753}, "spin_in_its_sphere_in_HSE06": {"s": 0.019, "p": 0.553}, "isotropic_a_MHz": {"HSE06": 12.8, "DD-PBE0": 11.0, "r²SCAN": 24.4, "PBEsol": 7.54, "PBEsol on the mesh": 7.51}, "core's_part_of_a_in_HSE06_MHz": -22.5, "axial_b_MHz": {"HSE06": 13.1, "DD-PBE0": 12.8, "r²SCAN": 13.0, "PBEsol": 11.1, "PBEsol on the mesh": 11.2}, "principal_values_in_HSE06_MHz": [39.0, -10.4, 9.78], "axis_of_b_in_HSE06": "0.53 -0.30 0.80", "quadrupole_coupling_eQVzz/h_MHz": {"HSE06": 0.53, "DD-PBE0": 0.54, "r²SCAN": 0.63, "PBEsol": 0.55, "PBEsol on the mesh": 0.53}, "η_in_HSE06": 0.65}, {"nucleus": "²⁷Al", "count": 1, "role": "the defect's own", "place_Å": "0.06 -0.03 -1.49", "from_the_nearest_atom_with_the_most_spin_Å": 2.69, "neighbours": "4 N at 1.85 to 1.90 Å", "spin_on_each_atom": {"HSE06": 0.037, "DD-PBE0": 0.038, "r²SCAN": 0.036, "PBEsol": 0.042, "PBEsol on the mesh": 0.042}, "spin_in_its_sphere_in_HSE06": {"s": 0.006, "p": 0.014, "d": 0.011}, "isotropic_a_MHz": {"HSE06": 26.8, "DD-PBE0": 27.6, "r²SCAN": 28.2, "PBEsol": 29.7, "PBEsol on the mesh": 29.2}, "axial_b_MHz": {"HSE06": 4.27, "DD-PBE0": 4.3, "r²SCAN": 4.1, "PBEsol": 4.26, "PBEsol on the mesh": 4.29}, "principal_values_in_HSE06_MHz": [35.3, 22.8, 22.2], "axis_of_b_in_HSE06": "0.13 -0.07 0.99", "quadrupole_coupling_eQVzz/h_MHz": {"HSE06": 13.5, "DD-PBE0": 13.4, "r²SCAN": 12.9, "PBEsol": 12.9, "PBEsol on the mesh": 12.9}, "η_in_HSE06": 0.26}, {"nucleus": "¹⁴N", "count": 1, "role": "the defect's own", "place_Å": "0.41 -0.24 0.37", "from_the_nearest_atom_with_the_most_spin_Å": 1.26, "neighbours": "1 N at 1.26 Å, 1 Al at 1.90 Å and 1 Ga at 1.98 Å", "spin_on_each_atom": {"HSE06": 0.811, "DD-PBE0": 0.799, "r²SCAN": 0.791, "PBEsol": 0.748, "PBEsol on the mesh": 0.749}, "spin_in_its_sphere_in_HSE06": {"s": 0.017, "p": 0.54}, "isotropic_a_MHz": {"HSE06": 10.3, "DD-PBE0": 8.54, "r²SCAN": 21.0, "PBEsol": 5.04, "PBEsol on the mesh": 5.02}, "core's_part_of_a_in_HSE06_MHz": -21.9, "axial_b_MHz": {"HSE06": 12.3, "DD-PBE0": 11.9, "r²SCAN": 12.1, "PBEsol": 10.2, "PBEsol on the mesh": 10.2}, "principal_values_in_HSE06_MHz": [35.0, -12.4, 8.39], "quadrupole_coupling_eQVzz/h_MHz": {"HSE06": -0.97, "DD-PBE0": -0.88, "r²SCAN": -0.96, "PBEsol": -0.53, "PBEsol on the mesh": -0.53}, "η_in_HSE06": 0.67}, {"nucleus": "⁶⁹Ga", "count": 1, "place_Å": "1.84 -1.06 1.46", "from_the_nearest_atom_with_the_most_spin_Å": 2.68, "neighbours": "4 N at 1.90 to 1.98 Å", "spin_on_each_atom": {"HSE06": 0.031, "DD-PBE0": 0.033, "r²SCAN": 0.032, "PBEsol": 0.039, "PBEsol on the mesh": 0.039}, "spin_in_its_sphere_in_HSE06": {"s": 0.005, "p": 0.025, "d": 0.012}, "isotropic_a_MHz": {"HSE06": 44.1, "DD-PBE0": 46.9, "r²SCAN": 54.6, "PBEsol": 62.1, "PBEsol on the mesh": 63.0}, "axial_b_MHz": {"HSE06": 11.0, "DD-PBE0": 11.4, "r²SCAN": 11.2, "PBEsol": 12.3, "PBEsol on the mesh": 12.4}, "principal_values_in_HSE06_MHz": [66.2, 33.2, 32.9], "axis_of_b_in_HSE06": "0.78 -0.45 0.44", "quadrupole_coupling_eQVzz/h_MHz": {"HSE06": 47.4, "DD-PBE0": 47.0, "r²SCAN": 45.5, "PBEsol": 44.7, "PBEsol on the mesh": 44.7}, "η_in_HSE06": 0.25}, {"nucleus": "⁶⁹Ga", "count": 2, "place_Å": "-0.07 2.14 1.57", "from_the_nearest_atom_with_the_most_spin_Å": 1.96, "neighbours": "4 N at 1.90 to 1.96 Å", "spin_on_each_atom": {"HSE06": 0.03, "DD-PBE0": 0.032, "r²SCAN": 0.03, "PBEsol": 0.036, "PBEsol on the mesh": 0.036}, "spin_in_its_sphere_in_HSE06": {"s": 0.005, "p": 0.024, "d": 0.013}, "isotropic_a_MHz": {"HSE06": 40.2, "DD-PBE0": 42.0, "r²SCAN": 47.7, "PBEsol": 52.9, "PBEsol on the mesh": 56.3}, "axial_b_MHz": {"HSE06": 10.9, "DD-PBE0": 11.2, "r²SCAN": 10.9, "PBEsol": 11.8, "PBEsol on the mesh": 11.7}, "principal_values_in_HSE06_MHz": [62.0, 29.4, 29.1], "axis_of_b_in_HSE06": "0.07 0.95 0.31", "quadrupole_coupling_eQVzz/h_MHz": {"HSE06": 47.3, "DD-PBE0": 47.0, "r²SCAN": 45.6, "PBEsol": 44.9, "PBEsol on the mesh": 44.8}, "η_in_HSE06": 0.15}, {"nucleus": "⁶⁹Ga", "count": 1, "place_Å": "-0.03 0.02 4.00", "from_the_nearest_atom_with_the_most_spin_Å": 2.92, "neighbours": "4 N at 1.96 Å", "spin_on_each_atom": {"HSE06": 0.002, "DD-PBE0": 0.002, "r²SCAN": 0.001, "PBEsol": 0.003, "PBEsol on the mesh": 0.003}, "spin_in_its_sphere_in_HSE06": {"s": -0.001, "p": -0.001, "d": 0.001}, "isotropic_a_MHz": {"HSE06": -8.51, "DD-PBE0": -8.23, "r²SCAN": -7.97, "PBEsol": -6.77, "PBEsol on the mesh": -7.31}, "axial_b_MHz": {"HSE06": 0.61, "DD-PBE0": 0.62, "r²SCAN": 0.62, "PBEsol": 0.69, "PBEsol on the mesh": 0.69}, "principal_values_in_HSE06_MHz": [-9.18, -9.06, -7.28], "axis_of_b_in_HSE06": "-0.18 0.10 0.98", "quadrupole_coupling_eQVzz/h_MHz": {"HSE06": 2.58, "DD-PBE0": 2.57, "r²SCAN": 2.48, "PBEsol": 2.5, "PBEsol on the mesh": 2.52}, "η_in_HSE06": 0.56}, {"nucleus": "⁶⁹Ga", "count": 2, "place_Å": "4.83 -0.92 1.44", "from_the_nearest_atom_with_the_most_spin_Å": 5.44, "neighbours": "4 N at 1.92 to 1.95 Å", "spin_on_each_atom": {"HSE06": 0.003, "DD-PBE0": 0.003, "r²SCAN": 0.004, "PBEsol": 0.005, "PBEsol on the mesh": 0.005}, "spin_in_its_sphere_in_HSE06": {"s": 0.001, "p": 0.002, "d": 0.001}, "isotropic_a_MHz": {"HSE06": 6.36, "DD-PBE0": 7.1, "r²SCAN": 8.16, "PBEsol": 10.4, "PBEsol on the mesh": 9.49}, "axial_b_MHz": {"HSE06": 0.87, "DD-PBE0": 0.93, "r²SCAN": 1.02, "PBEsol": 1.18, "PBEsol on the mesh": 1.2}, "principal_values_in_HSE06_MHz": [8.1, 5.58, 5.39], "axis_of_b_in_HSE06": "0.77 -0.52 0.37", "quadrupole_coupling_eQVzz/h_MHz": {"HSE06": -6.75, "DD-PBE0": -6.69, "r²SCAN": -6.58, "PBEsol": -6.45, "PBEsol on the mesh": -6.48}, "η_in_HSE06": 0.34}, {"nucleus": "⁶⁹Ga", "count": 2, "place_Å": "-1.64 4.67 1.43", "from_the_nearest_atom_with_the_most_spin_Å": 4.56, "neighbours": "4 N at 1.92 to 1.95 Å", "spin_on_each_atom": {"HSE06": 0.003, "DD-PBE0": 0.003, "r²SCAN": 0.004, "PBEsol": 0.005, "PBEsol on the mesh": 0.005}, "spin_in_its_sphere_in_HSE06": {"s": 0.001, "p": 0.002, "d": 0.001}, "isotropic_a_MHz": {"HSE06": 5.63, "DD-PBE0": 6.32, "r²SCAN": 7.21, "PBEsol": 9.3, "PBEsol on the mesh": 9.53}, "axial_b_MHz": {"HSE06": 0.9, "DD-PBE0": 0.97, "r²SCAN": 1.06, "PBEsol": 1.24, "PBEsol on the mesh": 1.23}, "principal_values_in_HSE06_MHz": [7.43, 4.82, 4.64], "axis_of_b_in_HSE06": "0.08 0.92 0.37", "quadrupole_coupling_eQVzz/h_MHz": {"HSE06": -7.21, "DD-PBE0": -7.15, "r²SCAN": -7.06, "PBEsol": -6.92, "PBEsol on the mesh": -6.88}, "η_in_HSE06": 0.25}], "zero_field_splitting": {"about": "It's for H = D(Sz² − S(S+1)/3) + E(Sx² − Sy²), and has only the electrons' magnetic dipole interaction, in one spin-polarised determinant. That leaves out spin–orbit coupling, which matters beside heavier atoms, or where two spins share one atom or a diatomic. It isn't corrected for spin contamination, which can change it by tens of per cent. A D or an E under about 150 MHz can be wholly the supercell's, and where E is near D/3, D's sign means little. Unless symmetry makes it zero, a small E beside a large D is rough, and is given only as a bound. It missed its check against 8 measured centres in diamond, SiC and h-BN: HSE06's median error in D's size was 42%, with 6 too large, and PBEsol's was 23%.", "D_MHz": {"HSE06": 17937, "DD-PBE0": 17425, "r²SCAN": 18147, "PBEsol": 14922}, "size_of_E_MHz": {"HSE06": "under 160", "DD-PBE0": "under 150", "r²SCAN": "under 140", "PBEsol": "under 130"}, "axis_in_HSE06": "0.69 -0.40 -0.61"}, "agreement_between_methods": {"about": "Each is against HSE06. The overlap is 1 − Σ|s − s′|/Σ(|s| + |s′|) over all atoms, and is 1 where their spins are the same. The counts and the mean are over the shells above that have a principal value of 5 MHz or more in HSE06, and the mean is of the changes' sizes, in the principal value whose axis lies nearest to that of HSE06's largest.", "DD-PBE0": {"overlap_of_the_atoms'_spins": 0.99, "shells_with_the_same_sign_of_a": "8 of 8", "same_strongest_shell": true, "mean_change_in_the_largest_principal_value_percent": 6}, "r²SCAN": {"overlap_of_the_atoms'_spins": 0.98, "shells_with_the_same_sign_of_a": "8 of 8", "same_strongest_shell": true, "mean_change_in_the_largest_principal_value_percent": 18}, "PBEsol": {"overlap_of_the_atoms'_spins": 0.94, "shells_with_the_same_sign_of_a": "8 of 8", "same_strongest_shell": true, "mean_change_in_the_largest_principal_value_percent": 31}}, "host_crystal": {"space_group": "P6_3mc", "primitive_cell_Å": ["3.1839 0.0000 0.0000", "-1.5920 2.7574 0.0000", "0.0000 0.0000 5.1846"], "supercell_matrix": [[3, -1, 1], [-2, -3, 2], [1, -2, -2]], "nearest_image_Å": 12.6}, "run_times": ["a rough start in PBEsol or PBEsol+U, an HSE06 relaxation, and the couplings in HSE06 and then in the three other methods, and in PBEsol on a mesh, in VASP (157 atoms): 10,516 s on 32 vCPUs (AMD EPYC)."]}